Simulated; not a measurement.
{"formula": "NaF", "space_group": "Fm-3m", "property": "relaxed structure and formation energy", "method": {"name": "r²SCAN", "program": "dft", "known_error": "On oxides and halides in our tests, it missed measured formation enthalpies by 0.07 eV per atom and volumes by 1% on average. Its competing phases and elements may have used any of our builds. Put on one zero, their energies agreed within 0.13 meV per atom in nine of ten, but about one magnetic run in fifty ended in another state."}, "notes": ["A learned potential took the relaxation's first steps, and DFT finished it. No distortion of lower symmetry was looked for, except any that an order of spins or orbitals brings, so the crystal may be unstable against one.", "The hull is built from a list of measured and predicted phases of these elements, in the same method. Most of those were relaxed by a learned potential and then loosely by DFT, which in a few left the potential's cell as it was.", "The formation energy is relative to bcc Na and F₂ molecules.", "The gap of a halide in r²SCAN is typically 25 to 35% too narrow, by our tests."], "structure": {"cell": {"a": 4.594}, "sites": [["Na", "4a", 0, 0, 0], ["F", "4b", 0.5, 0.5, 0.5]], "relaxed_in": "r²SCAN", "before_relaxation": {"source": "a measured one from the Crystallography Open Database", "space_group": "Fm-3m", "cell": {"a": 4.634}, "sites": [["Na", "4a", 0, 0, 0], ["F", "4b", 0.5, 0.5, 0.5]]}}, "values": {"formation_energy_eV_per_atom": -2.951, "energy_above_hull_meV_per_atom": 0, "cohesive_energy_eV_per_atom": 3.93, "band_gap_eV": 7.28, "gap_is_direct": true, "least_direct_gap_eV": 7.28, "density_g_per_cm3": 2.88, "volume_Å3_per_atom": 12.12, "magnetic_order": "none", "dimensions_of_bonding": 3, "is_polar": false, "nearest_neighbours_Å": {"Na–F": 2.3}, "neighbours": {"Na": "6 F at 2.30 Å [NaF₆ octahedron]", "F": "6 Na at 2.30 Å"}, "shortest_distances_of_other_pairs_Å": {"Na–Na": 3.25}, "lowest_mixture_of_other_formulas": [{"formula": "Na4F3", "space_group": "R-3m", "share_of_atoms": 0.7, "formation_energy_eV_per_atom": -2.48, "structure_is_from": "Alexandria"}, {"formula": "NaF2", "space_group": "I4/mmm", "share_of_atoms": 0.3, "formation_energy_eV_per_atom": -1.977, "structure_is_from": "Alexandria"}], "energy_above_that_mixture_meV_per_atom": -623}, "measured": ["Measured at 303 K: a = 4.634 Å (Deshpande, Acta Crystallographica, 1961; COD 9007457). The relaxed volume is 2.6% smaller.", "The measured enthalpy of formation is −2.982 eV per atom, at room temperature, taken here to be of the form with space group Fm-3m (quoted by Friedrich et al., arXiv:1811.08952, 2018).", "The measured cohesive energy is 3.97 eV per atom, with the zero-point energy taken out (quoted by Jana and Śmiga, arXiv:2611.38481, 2026).", "The measured band gap is 11.5 eV, at an unstated temperature, taken here to be of the form with space group Fm-3m (quoted by Jana and Śmiga, arXiv:2611.38481, 2026).", "The measured optical gap is 10.71 eV, at an unstated temperature, taken here to be of the form with space group Fm-3m (quoted by Sharma and Sierka, Journal of Chemical Theory and Computation, 2024).", "The measured bulk modulus is 48.3 GPa, at room temperature, by ultrasonic pulse superposition, on a single crystal (Jones, thesis, 1976).", "The measured isotropic shear modulus is 31.4 GPa, at room temperature, by ultrasonic pulse superposition, on a single crystal (Jones, thesis, 1976).", "The measured isotropic Poisson's ratio is 0.236 (quoted by Toher et al., arXiv:1611.05714, 2016).", "The measured hardness is 0.6 GPa, a Vickers hardness (quoted by Zhao et al., arXiv:2305.19991, 2023).", "The measured transverse speed of sound is 3.33 km/s, at 298 K (quoted by Belomestnykh, 2004).", "The measured Debye temperature is 492 K, from elastic constants at 4.2 K (Lewis et al., Physical Review, 1967).", "The measured melting point is 1269 K (quoted by Sangster and Pelton, Journal of Physical and Chemical Reference Data, 1987).", "The measured heat capacity is 23.45 J/(K·mol of atoms), at 300 K (quoted by Nath et al., arXiv:1603.06924, 2016).", "The measured standard entropy is 25.55 J/(K·mol of atoms), at 298 K (quoted by the CRC Handbook of Chemistry and Physics, 2000).", "The measured linear thermal expansion is 32.2 × 10⁻⁶/K, at 30 °C, by x-ray diffraction (Pathak et al., 1963).", "The measured Grüneisen parameter is 1.51, from expansion, compressibility and heat capacity (assessed by Jones, thesis, 1976).", "The measured thermal conductivity of the lattice is 18.4 W/(m K), at 300 K (quoted by Toher et al., arXiv:1407.7789, 2014).", "The measured highest infrared-active phonon that isn't an LO mode is 246 cm⁻¹, by far-infrared transmission, on a film (Fuller, thesis, 1965).", "The measured static permittivity is 5.1 (quoted by Schmidt et al., arXiv:cond-mat/0411009, 2004).", "The measured electronic permittivity is 1.74 (quoted by Schmidt et al., arXiv:cond-mat/0411009, 2004).", "The measured refractive index is 1.326, for light of 589 nm (quoted by Swanson and Tatge, 1953).", "The measured isotropic chemical shift of its F atoms is −224.2 ppm, relative to CFCl₃, by magic-angle-spinning NMR (Sadoc et al., arXiv:1105.1645, 2011).", "The measured isotropic chemical shift of its Na atoms is 7 ppm, relative to aqueous NaCl, by magic-angle-spinning NMR, on a powder of several phases (Ströbele et al., arXiv:2610.26307, 2026).", "The measured heat of fusion is 16.8 kJ per mole of atoms, by drop calorimetry (Macleod, Journal of the Chemical Society, Faraday Transactions 1, 1973).", "The measured elastic constants are C₁₁ = 97.3 GPa and C₄₄ = 28.2 GPa, at 298 K, by ultrasonic pulse superposition, on a single crystal (Jones, thesis, 1976).", "The measured elastic constant C₁₂ is 24.6 GPa, at 300 K, on a single crystal (quoted by Wang et al., RSC Advances, 2016).", "Another published value of the elastic constant C₁₁ is 108.5 GPa, at 4.2 K (quoted by Wang et al., RSC Advances, 2016).", "A measured enthalpy of formation is usually for about 298 K, and from the elements in their standard states. It includes zero-point motion and the heat that the compound and its elements take up from 0 K, which a calculated formation energy leaves out.", "A measured cohesive energy includes spin–orbit coupling, which usually lowers it, and which matters only with heavier elements. Zero-point motion, which a calculated one leaves out, lowers it too, unless that has been taken out.", "A measured gap includes the effects of vibrations and of spin–orbit coupling, which usually narrow it, and an optical one is lower again by the exciton's binding. Where the gap is indirect, a value that isn't said to be direct or indirect may be the lowest direct gap.", "Measured: band gap 11.5 eV (approximate value).", "Measured: band gap 12.0 eV (rock-salt, approximate).", "Measured: band gap 11.6 eV (NaCl structure).", "Measured: band gap 11.5 eV (approximate).", "Measured: cohesive energy 761 kJ/mol (heats of formation).", "Measured: cohesive energy 3.944 eV per atom.", "Measured: cohesive energy 760 kJ/mol (atomization energy of the solid, per formula unit).", "Measured: density 2.79 g/cm³ (villiaumite, cubic).", "Measured: density 2.8021 g/cm³ (villiaumite, X-ray).", "Measured: formation enthalpy -575.8 kJ/mol, or -2.984 eV/atom (298 K).", "Measured: formation enthalpy -572.3 kJ/mol, or -2.966 eV/atom.", "Measured: formation enthalpy -136 kcal/mol (from solid metal and gaseous halogen).", "Measured: volume 12.49 Å³/atom (341 K, diffraction)."], "notes_on_the_results": {"notes": ["Through its 6 F, Na shares edges with 12 Na, and corners with 6 Na (Na–F–Na 180°).", "Learned potentials relaxed some other structures of this formula and put them higher, and DFT didn't calculate them. The nearest are in space groups P6_3mc and Pm-3m, and are estimated to lie about 125 and 140 meV per atom higher.", "The relaxed crystal is itself among the listed phases, one from the Materials Project, and the Materials Project or the COD lists a sample in its space group.", "No moments survive from a start with parallel spins.", "The band gap is direct, at Γ."]}, "run_times": {"relaxation_and_ground_state": ["r²SCAN single point, 2 runs (2 atoms): 3 s (12×12×12 k-mesh) and 4 s (7×7×7 k-mesh, spin-polarised) on 4 vCPUs (Intel Xeon).", "r²SCAN relaxation (2 atoms, 7×7×7 k-mesh, 5 steps): 5 s on 4 vCPUs (Intel Xeon 6975P-C).", "r²SCAN single point with band energies, 2 runs (2 atoms, 7×7×7 k-mesh): 1 s (bands at 96 k-points) and 2 s (bands at 2 k-points) on 4 vCPUs.", "Together these used 60 vCPU-seconds."]}}